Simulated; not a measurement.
{"material": "Hf0.5Zr0.5O2 with La on 6.25% of the cation sites and Cl on 3.12% of the anion sites, stress-free", "series": ["Hf0.5Zr0.5O2 with 2 La on cation sites and 2 X on anion sites, in a cell of 32 formula units, stress-free: the element X changes", "Hf0.5Zr0.5O2 with 2 X on cation sites and 2 Cl on anion sites, in a cell of 32 formula units, stress-free: the element X changes", "Hf0.5Zr0.5O2 with n La on cation sites and n Cl on anion sites, in a cell of 32 formula units, stress-free: the number n changes", "Fluorite oxides with 2 La on cation sites and 2 Cl on anion sites, in a cell of 32 formula units, stress-free: the host changes"], "method": "Plane-wave PAW DFT in our DFT code, with static nuclei, in a neutral periodic cell of 32 formula units, Hf15Zr15La2O62Cl2. Structures were searched with the learned potential PET-MAD, which also proposed the steps, and relaxed on r²SCAN+rVV10's forces at the k-point (¼, ¼, ¼). Values in r²SCAN, PBEsol and LDA are each relaxed again in that functional, on its own lattice, and HSE06's are single points on the r²SCAN+rVV10 structures. Energies, gaps and charges are taken on four k-points that include Γ, after a search for lower electronic states, which also tries spin in the main method, and in the others if the gap is narrow. A gap is between the last filled and the first empty level there, a defect's included. The smooth cutoff is centred at 570 eV, or 510 eV in HSE06. The cell's edges are free and its angles held, but for the monoclinic phase's own. The polar phase's long axis is a, its polar and spacer layers alternate along b, and its polar axis is c. Space groups are those of the pure oxides. Each phase was tested for a plateau by relaxing its atoms further, towards 0.001 eV/Å, and then its cell if they moved, and any fall of over 0.5 meV per formula unit was kept. The cations are in one fixed quasi-random arrangement. Coordinations are Hoppe's effective ones, with their weighted bond lengths. PET-MAD tried each compensating vacancy or guest anion on each site in turn, separately in each stress-free phase. The search for the tetragonal phase leans against forms in which Hf and Zr lose their eighth bond, and of two searches for a sevenfold phase, one that keeps it whole is preferred to one that half collapses. Two cells' levels are lined up by the mean electrostatic potential at their O atoms. There is no vibrational, surface or interface energy.", "known_errors": ["The checks against measurements give mean differences, for r²SCAN+rVV10 unless another method is named. Our marks were set beforehand. A value's is in brackets, and changes between compositions or stresses have to be within 50% of their size, with 80% going the right way.", "The polar phase's lattice constants, against measured ones of HfO2 with Ce, Y or Zr and of ZrO2: 0.6% off on 16 values (mark 1%). This met our marks.", "The HSE06 gap, against a film of Hf0.5Zr0.5O2: 6% too high on 1 value (mark 10%). This met our marks.", "The tetragonal phase's energy over the monoclinic's at 0 K, against the heats of that change in hot HfO2 and ZrO2: 28% too high on 2 values (mark 30%); the change is 98% off. This missed our marks.", "Whether the dopants with which one lab found a high remanent polarisation (Y, La, Sr, Ba, Nd, Sm and Er) favour polar over monoclinic HfO2, at 6.25%, more than those with a low one (Al, Ga, In, Mg, Co and Ni): 42 of 42 pairs go the right way. This met our marks. The order within either group wasn't tested.", "Which way HfO2's phases move with more Y, Sr, Ba, Mg or Ce, against experiment: 5 of 6 go the right way. This met our marks. The wrong one is Mg's.", "Other dopants weren't checked, nor the effects of vacancies or strain.", "VASP's r²SCAN+rVV10 differs by 6% on 23 energies (of 36 meV per formula unit on average).", "In undoped crystals, on 33 energies (of 47 meV per formula unit on average), the differences from the RPA are 6% for r²SCAN+rVV10, 33% for r²SCAN, 13% for PBEsol, 35% for LDA and 50% for HSE06.", "A doped cell's stress-free phases are searched twice, the second time harder. So a lower form may remain.", "Another quasi-random arrangement of the dopants changed 84 energies between phases by 24% on average, and 28 meV per formula unit at most."], "doubts": ["Some of these results are doubtful; see the notes after them."], "energy_over_the_polar_phase_meV_per_formula_unit": {"monoclinic (P2₁/c)": {"r²SCAN+rVV10": -36.7, "r²SCAN": -49.4, "PBEsol": -49.5, "LDA": -39.1, "HSE06": -58.3, "methods_agree_on_the_sign": "yes"}, "antipolar orthorhombic (Pbca)": {"r²SCAN+rVV10": -18.4, "r²SCAN": -15.5, "PBEsol": -15.7, "LDA": -17.8, "HSE06": -13.3, "methods_agree_on_the_sign": "yes"}, "tetragonal (P4₂/nmc)": {"r²SCAN+rVV10": 28.9, "r²SCAN": 25.3, "PBEsol": 22.1, "LDA": 20.8, "HSE06": 19.5, "methods_agree_on_the_sign": "yes"}, "non-polar orthorhombic (Pbcn)": {"r²SCAN+rVV10": 40.6, "r²SCAN": 7.7, "PBEsol": 38.7, "HSE06": -13.0, "methods_agree_on_the_sign": "no among these, but there is no value in LDA"}}, "lowest_of_these": {"r²SCAN+rVV10": "monoclinic", "r²SCAN": "monoclinic", "PBEsol": "monoclinic", "LDA": "monoclinic", "HSE06": "monoclinic"}, "r²SCAN+rVV10_over_the_polar_phase_in_two_other_quasi_random_arrangements_searched_once_meV_per_formula_unit": [{"monoclinic": -32.5, "antipolar": -19.8, "tetragonal": 45.1, "Pbcn": 49.8}, {"monoclinic": -27.5, "antipolar": -13.4, "tetragonal": 27.2, "Pbcn": 40.9}], "changes": {"from": "Hf0.5Zr0.5O2, stress-free", "the monoclinic (P2₁/c) phase's energy over the polar phase's, in meV per formula unit": {"r²SCAN+rVV10": 2.2, "r²SCAN": 6.3, "PBEsol": 6.9, "LDA": 5.1, "HSE06": 7.3, "methods_agree_on_the_sign": "yes"}, "the antipolar orthorhombic (Pbca) phase's energy over the polar phase's, in meV per formula unit": {"r²SCAN+rVV10": -1.6, "r²SCAN": -2.5, "PBEsol": -1.7, "LDA": -1.9, "HSE06": -2.8, "methods_agree_on_the_sign": "too close to tell"}, "the tetragonal (P4₂/nmc) phase's energy over the polar phase's, in meV per formula unit": {"r²SCAN+rVV10": -25.0, "r²SCAN": -31.1, "PBEsol": -28.4, "LDA": -18.4, "HSE06": -34.7, "methods_agree_on_the_sign": "yes"}, "the non-polar orthorhombic (Pbcn) phase's energy over the polar phase's, in meV per formula unit": {"r²SCAN+rVV10": -47.7, "r²SCAN": -38.8, "PBEsol": -46.8, "HSE06": -32.5, "methods_agree_on_the_sign": "yes among these, but there is no value in LDA"}, "the polar phase's gap, in eV": {"r²SCAN+rVV10": -0.32, "r²SCAN": -0.32, "PBEsol": -0.29, "LDA": -0.32, "HSE06": -0.35, "methods_agree_on_the_sign": "yes"}, "the polar phase's last filled and first empty levels, in eV": {"HSE06": [0.1, -0.25]}}, "phases": {"polar orthorhombic (Pca2₁)": {"search": "PET-MAD relaxed 171 starts, of which 169 kept this phase, and r²SCAN+rVV10 refined 18.", "r²SCAN+rVV10": {"a_b_c_A": [5.316, 5.103, 5.123], "volume_per_cation_site_A3": 34.74, "by_element": {"La": {"coordination": 6.8, "bond_A": 2.412, "bader_charge_e": 2.16}, "Hf": {"coordination": 6.6, "bond_A": 2.141, "bader_charge_e": 2.72}, "Zr": {"coordination": 6.5, "bond_A": 2.148, "bader_charge_e": 2.67}, "O": {"coordination": 3.3, "bond_A": 2.147, "bader_charge_e": -1.35}, "Cl": {"coordination": 3.3, "bond_A": 2.549, "bader_charge_e": -0.69}}, "mean_anion_shifts_from_fluorite_A": {"tetragonal_along_a": 0.363, "polar_along_c": 0.315, "antipolar_along_c": 0.321}, "rms_shift_from_the_pure_phase_A": 0.18}, "r²SCAN": {"a_b_c_A": [5.333, 5.116, 5.141]}, "PBEsol": {"a_b_c_A": [5.305, 5.097, 5.115]}, "LDA": {"a_b_c_A": [5.259, 5.058, 5.07]}, "gap_eV": {"r²SCAN+rVV10": 4.26, "r²SCAN": 4.26, "PBEsol": 3.74, "LDA": 3.73, "HSE06": 5.37}, "lowest_sites_found": [{"what": "Cl", "bonded_sites": ["Zr", "Zr", "Zr"], "nearest_dopant_A": 3.5}, {"what": "Cl", "bonded_sites": ["Hf", "Hf", "Zr"], "nearest_dopant_A": 3.6}]}, "monoclinic (P2₁/c)": {"search": "PET-MAD relaxed 187 starts, of which 187 kept this phase, and r²SCAN+rVV10 refined 11.", "r²SCAN+rVV10": {"a_b_c_A": [5.276, 5.155, 5.297], "angles_deg": [90.0, 90.0, 98.5], "volume_per_cation_site_A3": 35.61, "by_element": {"La": {"coordination": 6.4, "bond_A": 2.379, "bader_charge_e": 2.15}, "Hf": {"coordination": 6.6, "bond_A": 2.134, "bader_charge_e": 2.71}, "Zr": {"coordination": 6.6, "bond_A": 2.149, "bader_charge_e": 2.67}, "O": {"coordination": 3.4, "bond_A": 2.146, "bader_charge_e": -1.35}, "Cl": {"coordination": 3.6, "bond_A": 2.635, "bader_charge_e": -0.7}}}, "r²SCAN": {"a_b_c_A": [5.314, 5.179, 5.3], "angles_deg": [90.0, 90.0, 98.8]}, "PBEsol": {"a_b_c_A": [5.283, 5.155, 5.284], "angles_deg": [90.0, 90.0, 99.0]}, "LDA": {"a_b_c_A": [5.225, 5.109, 5.248], "angles_deg": [90.0, 90.0, 98.8]}, "gap_eV": {"r²SCAN+rVV10": 4.19, "r²SCAN": 4.18, "PBEsol": 3.65, "LDA": 3.65, "HSE06": 5.28}, "last_filled_and_first_empty_levels'_shifts_from_the_polar_phase_eV": {"HSE06": [-0.07, -0.16]}, "lowest_sites_found": [{"what": "Cl", "bonded_sites": ["La", "Zr", "Zr"], "nearest_dopant_A": 2.1}, {"what": "Cl", "bonded_sites": ["Hf", "Hf", "Zr"], "nearest_dopant_A": 3.6}]}, "antipolar orthorhombic (Pbca)": {"search": "PET-MAD relaxed 171 starts, of which 171 kept this phase, and r²SCAN+rVV10 refined 18.", "r²SCAN+rVV10": {"a_b_c_A": [5.306, 5.077, 5.133], "volume_per_cation_site_A3": 34.57, "by_element": {"La": {"coordination": 7.0, "bond_A": 2.409, "bader_charge_e": 2.16}, "Hf": {"coordination": 6.6, "bond_A": 2.139, "bader_charge_e": 2.72}, "Zr": {"coordination": 6.7, "bond_A": 2.156, "bader_charge_e": 2.68}, "O": {"coordination": 3.4, "bond_A": 2.15, "bader_charge_e": -1.35}, "Cl": {"coordination": 3.3, "bond_A": 2.55, "bader_charge_e": -0.7}}}, "r²SCAN": {"a_b_c_A": [5.316, 5.093, 5.148]}, "PBEsol": {"a_b_c_A": [5.296, 5.07, 5.124]}, "LDA": {"a_b_c_A": [5.256, 5.03, 5.079]}, "gap_eV": {"r²SCAN+rVV10": 4.11, "r²SCAN": 4.13, "PBEsol": 3.6, "LDA": 3.58, "HSE06": 5.22}, "last_filled_and_first_empty_levels'_shifts_from_the_polar_phase_eV": {"HSE06": [-0.06, -0.2]}, "lowest_sites_found": [{"what": "Cl", "bonded_sites": ["Hf", "Hf", "Zr"], "nearest_dopant_A": 3.5}, {"what": "Cl", "bonded_sites": ["Hf", "Hf", "Zr"], "nearest_dopant_A": 3.6}]}, "tetragonal (P4₂/nmc)": {"search": "PET-MAD relaxed 267 starts, of which 221 kept this phase, and r²SCAN+rVV10 refined 18.", "r²SCAN+rVV10": {"a_b_c_A": [5.238, 5.148, 5.192], "volume_per_cation_site_A3": 34.99, "by_element": {"La": {"coordination": 7.3, "bond_A": 2.429, "bader_charge_e": 2.17}, "Hf": {"coordination": 6.6, "bond_A": 2.14, "bader_charge_e": 2.73}, "Zr": {"coordination": 6.4, "bond_A": 2.144, "bader_charge_e": 2.67}, "Cl": {"coordination": 3.4, "bond_A": 2.617, "bader_charge_e": -0.71}, "O": {"coordination": 3.3, "bond_A": 2.15, "bader_charge_e": -1.35}}, "rms_shift_from_the_pure_phase_A": 0.39, "share_of_Hf_and_Zr_with_eight_bonds_of_those_that_vacancies_allow": 0.37}, "r²SCAN": {"a_b_c_A": [5.26, 5.16, 5.204]}, "PBEsol": {"a_b_c_A": [5.235, 5.136, 5.177]}, "LDA": {"a_b_c_A": [5.182, 5.095, 5.133]}, "gap_eV": {"r²SCAN+rVV10": 4.26, "r²SCAN": 4.29, "PBEsol": 3.82, "LDA": 3.79, "HSE06": 5.35}, "last_filled_and_first_empty_levels'_shifts_from_the_polar_phase_eV": {"HSE06": [0.04, 0.03]}, "lowest_sites_found": [{"what": "Cl", "bonded_sites": ["La", "Zr", "Zr", "Zr"], "nearest_dopant_A": 2.4}, {"what": "Cl", "bonded_sites": ["Hf", "Zr", "Zr", "Zr"], "nearest_dopant_A": 4.1}]}, "non-polar orthorhombic (Pbcn)": {"search": "PET-MAD relaxed 171 starts, of which 171 kept this phase, and r²SCAN+rVV10 refined 18.", "r²SCAN+rVV10": {"a_b_c_A": [5.625, 5.047, 5.241], "volume_per_cation_site_A3": 37.2, "by_element": {"La": {"coordination": 6.8, "bond_A": 2.436, "bader_charge_e": 2.17}, "Hf": {"coordination": 5.9, "bond_A": 2.103, "bader_charge_e": 2.73}, "Zr": {"coordination": 5.6, "bond_A": 2.096, "bader_charge_e": 2.68}, "Cl": {"coordination": 3.6, "bond_A": 2.637, "bader_charge_e": -0.72}, "O": {"coordination": 2.9, "bond_A": 2.106, "bader_charge_e": -1.35}}}, "r²SCAN": {"a_b_c_A": [5.687, 5.041, 5.264]}, "PBEsol": {"a_b_c_A": [5.615, 5.043, 5.231]}, "gap_eV": {"r²SCAN+rVV10": 4.63, "r²SCAN": 4.66, "PBEsol": 4.09, "HSE06": 5.75}, "last_filled_and_first_empty_levels'_shifts_from_the_polar_phase_eV": {"HSE06": [-0.23, 0.15]}, "lowest_sites_found": [{"what": "Cl", "bonded_sites": ["La", "Zr", "Zr"], "nearest_dopant_A": 2.2}, {"what": "Cl", "bonded_sites": ["Zr", "Zr", "Zr"], "nearest_dopant_A": 4.7}]}}, "r²SCAN+rVV10_structure_of_the_polar_phase": {"cell_A": [[10.632, 0.0, 0.0], [0.0, 10.206, 0.0], [0.0, 0.0, 10.247]], "fractional_positions": {"La": "0.0022 0.9962 0.0044; 0.2438 0.4985 0.2521", "Hf": "0.0174 0.0132 0.4919; 0.9910 0.2329 0.7347; 0.0143 0.5111 0.5019; 0.9815 0.7481 0.2664; 0.2677 0.2430 0.5031; 0.2695 0.7469 0.4987; 0.4840 0.2389 0.2515; 0.4839 0.2420 0.7523; 0.5171 0.5044 0.9977; 0.5170 0.5108 0.4970; 0.4856 0.7428 0.2494; 0.7344 0.0126 0.7468; 0.7447 0.2333 0.0067; 0.7662 0.2422 0.4999; 0.7582 0.7371 0.0006", "Zr": "0.9793 0.2505 0.2504; 0.0071 0.5683 0.0090; 0.9834 0.7415 0.7440; 0.2365 0.0071 0.2600; 0.2348 0.0057 0.7448; 0.2788 0.2022 0.0052; 0.2381 0.5162 0.7307; 0.2744 0.7439 0.9958; 0.5215 0.9978 0.9973; 0.5168 0.0111 0.5019; 0.4879 0.7383 0.7477; 0.7348 0.0095 0.2527; 0.7317 0.5087 0.2544; 0.7327 0.5016 0.7464; 0.7634 0.7436 0.5049", "O": "0.1377 0.1405 0.1299; 0.1185 0.1556 0.3767; 0.1312 0.1437 0.6187; 0.1304 0.1538 0.8629; 0.0424 0.4245 0.1946; 0.1800 0.4136 0.4646; 0.0641 0.4125 0.6915; 0.1210 0.6794 0.1220; 0.1135 0.6542 0.3834; 0.1329 0.6494 0.6207; 0.1269 0.6494 0.8642; 0.0641 0.9208 0.2305; 0.1902 0.9209 0.4515; 0.0620 0.9143 0.6893; 0.2014 0.9103 0.9267; 0.3880 0.0821 0.1247; 0.3692 0.1119 0.3773; 0.3841 0.1106 0.6246; 0.3779 0.0904 0.8699; 0.3238 0.3066 0.1751; 0.4254 0.3509 0.4214; 0.3175 0.3386 0.6846; 0.4373 0.3304 0.9306; 0.3967 0.6170 0.1141; 0.3787 0.6208 0.3813; 0.3837 0.6066 0.6196; 0.3720 0.6029 0.8654; 0.3166 0.8376 0.1849; 0.4332 0.8512 0.4257; 0.3206 0.8372 0.6795; 0.4449 0.8318 0.9294; 0.6232 0.1410 0.1284; 0.6175 0.1459 0.3792; 0.6359 0.1474 0.6278; 0.6142 0.1382 0.8761; 0.5594 0.4101 0.1793; 0.6794 0.4099 0.4345; 0.5634 0.4080 0.6779; 0.6809 0.4025 0.9274; 0.6351 0.6396 0.1254; 0.6171 0.6471 0.3764; 0.6325 0.6415 0.6256; 0.6171 0.6405 0.8761; 0.5753 0.9024 0.1768; 0.6846 0.9112 0.4326; 0.5683 0.9110 0.6817; 0.6983 0.9118 0.9302; 0.8656 0.1187 0.1317; 0.8674 0.1081 0.3772; 0.8846 0.1018 0.6195; 0.8555 0.1233 0.8644; 0.8005 0.3413 0.1856; 0.9292 0.3432 0.4345; 0.8204 0.3379 0.6779; 0.8728 0.6173 0.1356; 0.8643 0.6100 0.3804; 0.8831 0.6052 0.6263; 0.8565 0.5923 0.8751; 0.8246 0.8519 0.1739; 0.9307 0.8416 0.4442; 0.8149 0.8400 0.6886; 0.9424 0.7901 0.9411", "Cl": "0.2033 0.4294 0.9669; 0.9513 0.3377 0.9553"}}, "notes_on_the_results": {"doubts": ["The cell that is listed as tetragonal is so only on average. It has distorted with the cell's own period, and only 37% of the Hf and Zr that could have eight bonds keep them. An undistorted tetragonal phase would lie higher.", "In LDA, the Pbcn phase relaxed to a structure nearer to the polar phase. It ended 0.17 Å rms from the pure polar phase, with 0 atoms over 0.7 Å from its sites, and 4% of the way to another variant of it."]}, "run_times": ["one phase's search with PET-MAD, and its r²SCAN+rVV10 relaxations in our DFT code, 20 runs (96 atoms): 695 to 5,707 s each on 8 vCPUs (AMD EPYC, AMD EPYC 9755, Intel Xeon).", "tighter r²SCAN+rVV10 relaxations of the phases in our DFT code, 15 runs (96 atoms): 54 to 193 s each on 8 vCPUs (AMD EPYC 9755, Intel Xeon Platinum 8124M).", "r²SCAN+rVV10 single points in our DFT code, with a search for lower electronic states and Bader charges (96 atoms): 2,014 s on 8 vCPUs (AMD EPYC 9755).", "the phases, bands and saddle relaxed again in r²SCAN, in our DFT code, with steps from PET-MAD (96 atoms): 1,706 s on 8 vCPUs (AMD EPYC 9755).", "tighter r²SCAN relaxations of the phases in our DFT code (96 atoms): 342 s on 8 vCPUs (AMD EPYC 9755).", "r²SCAN single points in our DFT code, with a search for lower electronic states (96 atoms): 808 s on 8 vCPUs (AMD EPYC 9755).", "the phases, bands and saddle relaxed again in PBEsol, in our DFT code, with steps from PET-MAD (96 atoms): 1,468 s on 8 vCPUs (AMD EPYC 9755).", "tighter PBEsol relaxations of the phases in our DFT code (96 atoms): 337 s on 8 vCPUs (AMD EPYC 9755).", "PBEsol single points in our DFT code, with a search for lower electronic states (96 atoms): 238 s on 8 vCPUs (AMD EPYC 9755).", "the phases, bands and saddle relaxed again in LDA, in our DFT code, with steps from PET-MAD (96 atoms): 2,419 s on 8 vCPUs (AMD EPYC 9755).", "tighter LDA relaxations of the phases in our DFT code (96 atoms): 189 s on 8 vCPUs (AMD EPYC 9755).", "LDA single points in our DFT code, with a search for lower electronic states (96 atoms): 179 s on 8 vCPUs (AMD EPYC 9755).", "HSE06 single points in our DFT code, with a search for lower electronic states (96 atoms): 72 s on one H100.", "r²SCAN+rVV10 single points in our DFT code, with a search for lower electronic states, 2 runs (96 atoms): 386 to 402 s each on 8 vCPUs (AMD EPYC 9755)."]}